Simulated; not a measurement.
{"formula": "SrCN2", "space_group": "R-3m", "property": "the gap's shift by zero-point motion and by warming, and its slope", "method": {"name": "the gap with temperature, starting from the crystal as relaxed in r²SCAN", "program": "VASP 6.6.1; our DFT code; the learned potential PET-OMAD; the learned potential PET-MAD", "settings": {"functional": "r2SCAN"}, "run_in": "r²SCAN", "by_quantity": ["band gap: r²SCAN's gap plus its shift to 300 K, by r²SCAN's harmonic phonons, and in part a learned potential's expansion of a structure that it relaxed and DFT didn't", "slope of the gap with temperature, zero-point shift of the gap: r²SCAN's harmonic phonons, and in part a learned potential's expansion of a structure that it relaxed and DFT didn't"], "in_general": "Second-order perturbation theory (Allen, Heine and Cardona, non-adiabatic) shifts the ground state's band edges by PBEsol's or r²SCAN's harmonic phonons, corrected for long polar waves. Thermal expansion comes from a learned potential, which relaxes the crystal itself, and its effect from the ground state's method. Anharmonicity, spin–orbit coupling and excitons are omitted. PBE's zero-point shifts mostly lie within 25% of measured ones (Miglio and others, 2020), and slopes are usually too gentle. A run that names no functional takes r²SCAN where the tool allows that for the crystal, and otherwise PBEsol. In our tests on 15 crystals, r²SCAN's zero-point shifts were 40% over measured ones at the median. PBEsol's shifts are ABINIT's or Quantum ESPRESSO 7.5's, with our own pseudopotentials. r²SCAN's are VASP's, from displaced supercells. Our scripts join the sums and work out α, the expansion, supercells' force constants and, outside ABINIT, the longest waves."}, "caution": "Some of these results are doubtful; see the notes after them.", "structure": {"cell": {"a": 3.973, "c": 15.095}, "sites": [["Sr", "3a", 0, 0, 0], ["C", "3b", 0, 0, 0.5], ["N", "6c", 0, 0, 0.4185]], "relaxed_in": "r²SCAN", "starting_structure": "a measured one from the Crystallography Open Database"}, "values": {"zero-point_shift_of_the_gap_with_r²SCAN's_phonons_in_meV": -418, "shift_of_the_gap_at_300_K_from_the_static_crystal's_with_r²SCAN's_phonons_in_meV": -617, "change_of_the_gap_with_temperature_near_300_K_with_r²SCAN's_phonons_in_meV/K": -1.063, "change_of_the_gap_with_temperature_near_300_K_at_a_fixed_lattice_with_r²SCAN's_phonons_in_meV/K": -0.956, "zero-point_shift_of_the_gap_at_a_fixed_lattice_with_r²SCAN's_phonons_in_meV": -399, "shift_of_the_gap_at_300_K_at_a_fixed_lattice_with_r²SCAN's_phonons_in_meV": -577, "band_gap_at_300_K_with_r²SCAN's_phonons_in_eV": 2.93, "Fröhlich_coupling_α_of_the_more_strongly_coupled_carrier_with_r²SCAN's_phonons": 3.9}, "notes_on_the_results": {"notes": ["The gap with temperature, by the non-adiabatic theory of Allen, Heine and Cardona in VASP, with r²SCAN's electrons and harmonic phonons in the ground state's own cell. Between the ground state's band edges this calculation has a gap of 3.56 eV.", "At a fixed lattice, zero-point motion moves the valence edge (at the zone-boundary point k = (0, 0, 1.5)) by +214 meV and the conduction edge (at Γ) by −185, and so the gap by −399. At 300 K these are +339, −238 and −577 meV.", "For comparison, the long-range field of polar phonons alone would bind a hole by 180 meV (α = 3.9, with ⟨√m⟩² = 1.2 electron masses), and an electron by 125 meV (α = 2.6, with ⟨√m⟩² = 0.58 electron masses). That is Fröhlich's αħω, with ε∞ = 3.0, ε₀ = 7.3 and a mean polar phonon of 47 meV. The Born charges and ε∞ are by perturbation theory in our DFT code, with r²SCAN.", "The phonons' mean energy is 64 meV. The atoms' root mean square displacements along one axis at 0 and 300 K are, in pm: C 6.1 and 11.4; N 6.8 and 13.2; Sr 4.5 and 11.8.", "The thermal expansion is by the quasi-harmonic approximation to first order, in the learned potential PET-OMAD, on a structure that the potential relaxed and DFT didn't. Put on the ground state's own cell, it changes the volume by +0.73% at 0 K and +1.12% at 300 K, by which temperature it has changed a by +0.57% and c by −0.02%. In r²SCAN that moves the gap by −18 and −40 meV, with a slope of −0.107 meV/K near 300 K. A second learned potential, PET-MAD, gives its own expansion, likewise of a structure that it relaxed, by which the gap in r²SCAN moves by −8 and −28 meV, with a slope of −0.097 meV/K. Such potentials' expansions are typically 10 to 20% off measurement, and they often err on which axis expands more.", "In all, the gap lies −418 meV from the static crystal's at 0 K, and −617 meV at 300 K. Near 300 K it changes by −1.063 meV/K: −0.956 by vibrations and −0.107 by expansion. With r²SCAN's static gap of 3.55 eV, that leaves 2.93 eV at 300 K.", "The phonons were calculated in one supercell, of 192 atoms and with one wave vector for its electrons, and interpolated to a mesh of 28×28×28, with a correction for longer polar waves. Halving that mesh moves the shifts at 0 and 300 K by 11 and 13 meV, and the slope by 0.02 meV/K. The sum's broadening, of 20 meV, makes the polar phonons' part of the slope a tenth or two too steep.", "In a first supercell, of 108 atoms, a phonon branch came out imaginary or nearly so between the calculated wave vectors, so the run was repeated in one of 192 atoms, whose result this is. The first supercell's shifts at a fixed lattice, at 0 and 300 K, were −395 and −529 meV, with a slope of −0.800 meV/K."], "on_the_method": {"caveats": ["In a first supercell, of 108 atoms, a phonon branch came out imaginary or nearly so between the calculated wave vectors, so the run was repeated in one of 192 atoms, whose result this is.", "A second learned potential, PET-MAD, gives its own expansion, likewise of a structure that it relaxed, by which the gap in r²SCAN moves by −8 and −28 meV, with a slope of −0.097 meV/K. Such potentials' expansions are typically 10 to 20% off measurement, and they often err on which axis expands more."]}}, "run_times": {"this_calculation": ["Our DFT code, r²SCAN single point, 8 runs (4 atoms): from 4 s (675 k-points) to 5 s (196 k-points) on 4 vCPUs (AMD EPYC), summing to 33 s.", "Our DFT code, r²SCAN DFPT permittivity and Born charges with their ground state (4 atoms, 196 k-points, further k-points of its own for the field's response): 9 s on 4 vCPUs (AMD EPYC).", "The learned potential PET-OMAD, relaxation, and quasi-harmonic phonons in supercells (4-atom unit cell): 31 s on 4 vCPUs (Intel Xeon).", "Our DFT code, r²SCAN single point with band energies, 7 runs (4 atoms): from 3 s (196 k-points, bands at 52 k-points) to 4 s (200 k-points, bands at 50 k-points) on 4 vCPUs (AMD EPYC), summing to 24 s.", "The learned potential PET-MAD, relaxation, and quasi-harmonic phonons in supercells (4-atom unit cell): 46 s on 4 vCPUs (Intel Xeon)."]}}